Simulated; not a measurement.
{"formula": "Cs2VI5Cl", "space_group": "Cm", "property": "Bader charges", "method": {"name": "r²SCAN+U+rVV10 (U = 1 eV on V), with Bader's analysis of the density", "program": "our DFT code", "known_error": "In our tests on over 100 crystals, our DFT code's and VASP's mean charges of an element differed by 0.01 e in the median, and by about 0.3 e at most, in perchlorates, where our DFT code's match a calculation with all the electrons."}, "notes": ["Sites are numbered by element in the order of the structure's list, and are given only where an element's atoms differ by 0.05 e or more.", "A Bader charge is not an oxidation state: in a salt it's usually smaller, and in an alloy it also counts how the atoms share the space.", "Our own script averages the atoms' charges, and gives any maximum of the density on a bond between two like atoms of a non-metal or metalloid to those atoms.", "Electrons between the atoms, as in an electride, count as an atom's unless the density has a maximum there.", "The values leave out spin–orbit coupling.", "The remaining notes are on the crystal's structure and ground state.", "r²SCAN+U+rVV10 can choose the wrong magnetic order, or give one to a crystal that really has none.", "With a U, an order of the d orbitals can distort a crystal far more than it really does."], "caution": "The crystal's structure or ground state is in some doubt; see the notes after the results.", "values": {"mean_charges_e": {"Cs": 0.83, "V": 1.55, "I": -0.51, "Cl": -0.64}, "charges_of_unlike_sites_e": {"I1": -0.5, "I2": -0.45, "I3": -0.47, "I4": -0.57}, "mean_basin_volumes_Å3": {"Cs": 37.8, "V": 10.8, "I": 46.1, "Cl": 33.8}}, "structure": {"cell": {"a": 10.722, "b": 11.826, "c": 7.608, "beta": 133.26}, "sites": [["Cs", "4b", 0, 0.2377, 0], ["V", "2a", 0.4682, 0, 0.4718], ["I", "2a", 0.2647, 0, 0.9856], ["I", "2a", 0.7227, 0, 0.977], ["I", "2a", 0.7474, 0, 0.4995], ["I", "4b", 0.4937, 0.2332, 0.4932], ["Cl", "2a", 0.248, 0, 0.4526]], "relaxed_in": "r²SCAN+U+rVV10 (U = 1 eV on V)", "starting_structure": "a calculated one from the Alexandria database"}, "ground_state": {"method": "r²SCAN+U+rVV10", "program": "our DFT code", "energy_above_hull_meV_per_atom": 74, "magnetic_order": "ferromagnetic", "kind_of_order_is_decided_in_this_method": false}, "notes_on_the_results": {"notes": ["The remaining notes are on the crystal's structure and ground state.", "The crystal's relaxation began in space group I4mm with 9 atoms in the primitive cell, and didn't keep that symmetry.", "The magnetic order is undecided, since the lowest states are too close to rank with confidence.", "The crystal comes out as a metal with its U, which suits insulators: a U favours moments, and an order of charges or orbitals that would open a gap can be missed.", "Spin–orbit coupling takes the ground state's density of states at the Fermi level from 0.31 to 0.65 per eV per atom. So large a change may come from a sharp peak, and is then unreliable."]}, "run_times": {"this_property": ["Our DFT code, r²SCAN+U+rVV10 single point with Bader charges (9 atoms, 384 k-points, spin-polarised): 6.1 min on 16 vCPUs (Intel Xeon)."]}}